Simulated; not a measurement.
{"formula": "TiCl3", "space_group": "C2/c", "property": "magnetic ground state among collinear orders", "method": {"name": "r²SCAN+U+rVV10 (U = 1.4 eV on Ti)", "program": "dft", "known_error": "On oxides and halides with a U in our tests, it told rightly whether a magnet has a net moment or is an antiferromagnet in 158 of 184, missed measured ordered moments by 0.3 μB on average, and gave an order to 10 of 11 that really have none. Its competing phases and elements may have used one too. Put on one zero, their energies agreed within 0.13 meV per atom in nine of ten, but about one magnetic run in fifty ended in another state."}, "notes": ["The moments are spins alone, and a site's is that within a sphere whose radius is about 0.4 of its atom's shortest bond.", "A label such as Ti1 counts that element's sites, in the structure's order.", "In our tests on five chlorides and bromides, the gap in r²SCAN with a U was up to 1.5 eV too narrow.", "A U can give moments to a compound with one d electron that really has none, as it does the metal SrVO₃, and VO₂, whose ions really pair."], "caution": "Some of these results are doubtful; see the notes after them.", "values": {"magnetic_order": "antiferromagnetic", "kind_of_order_is_decided_in_this_method": true, "net_moment_μB_per_formula_unit": 0.0, "site_moments_μB": {"Ti1": [0.82, -0.82], "Ti2": [0.82, -0.82]}, "list_of_orders": [{"order": "the ground state's order (spins opposed in 1/3 of the Ti1–Ti2 pairs at 3.55 Å and none of the Ti1–Ti1 pairs at 5.83 Å)", "energy_meV_per_magnetic_atom": -0.2}, {"order": "parallel spins", "energy_meV_per_magnetic_atom": 0}, {"order": "spins opposed in none of the Ti1–Ti2 pairs at 3.55 Å and half of the Ti1–Ti1 pairs at 5.83 Å", "energy_meV_per_magnetic_atom": 0.1}, {"order": "spins opposed in all of the Ti1–Ti2 pairs at 3.55 Å and all of the Ti1–Ti1 pairs at 5.83 Å", "energy_meV_per_magnetic_atom": 9.1}]}, "structure": {"cell": {"a": 6.11, "b": 10.896, "c": 11.623, "beta": 90.52}, "sites": [["Ti", "4e", 0, 0.0054, 0.25], ["Ti", "4e", 0, 0.3287, 0.25], ["Cl", "8f", 0.1484, 0.1672, 0.1302], ["Cl", "8f", 0.1815, 0.156, 0.6311], ["Cl", "8f", 0.1811, 0.5099, 0.6313]], "relaxed_in": "r²SCAN+U+rVV10 (U = 1.4 eV on Ti)", "starting_structure": "a measured one from the Crystallography Open Database"}, "ground_state": {"method": "r²SCAN+U+rVV10", "program": "dft", "energy_above_hull_meV_per_atom": 0}, "notes_on_the_results": {"notes": ["By their coarse meshes of k-points, the list's energies can be several meV off.", "Spins are opposed in half of the Ti1–Ti2 pairs at 3.52 Å and in 1/4 at 3.61 Å.", "This is the lowest state found from 24 collinear starts. The list's distances and energies, per Ti, are from rougher runs with fewer k-points, on the structure relaxed from parallel spins. With the two compared states relaxed and with the full k-points, this state lies 32 meV per Ti below parallel spins. The list leaves out further states, from +0.1 up.", "In its magnetic order, a distortion shifts atoms by up to 0.01 Å, which is averaged out in the structure that is given.", "The electrons with a U may settle in several states, and this is the lowest that a search found in this cell."]}}